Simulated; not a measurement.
{"formula": "V3Mn2Ru", "space_group": "P4/mmm", "property": "magnetic ground state among collinear orders", "method": {"name": "r²SCAN", "program": "dft", "known_error": "On metals of V to Ni other than oxides and halides in our tests, it told rightly whether a magnet has a net moment or is an antiferromagnet in 82 of 96, made strong magnets' net moments 14% too large on average, and gave moments to 13 of 22 that have no magnetic order. Its competing phases and elements may have used any of our builds. Put on one zero, their energies agreed within 0.13 meV per atom in nine of ten, but about one magnetic run in fifty ended in another state."}, "notes": ["The moments are spins alone, and a site's is that within a sphere whose radius is about 0.4 of its atom's shortest bond.", "A label such as V1 counts that element's sites, in the structure's order.", "Moments that are too large can reverse the polarisation's sign, as they do in iron.", "In our tests r²SCAN made most magnetic metals' net moments too large, a few by over half. A weak moment can be several times too large, and even a large one may not be real.", "r²SCAN's large moments on V made several metals' volumes over 5% too large in our tests."], "caution": "Some of these results are doubtful; see the notes after them.", "structure": {"cell": {"a": 2.988, "c": 8.986}, "sites": [["V", "1a", 0, 0, 0], ["V", "2g", 0, 0, 0.3306], ["Mn", "2h", 0.5, 0.5, 0.1642], ["Ru", "1d", 0.5, 0.5, 0.5]], "relaxed_in": "r²SCAN", "starting_structure": "a calculated one from the Open Quantum Materials Database"}, "values": {"magnetic_order": "ferrimagnetic", "kind_of_order_is_decided_in_this_method": true, "net_moment_μB_per_formula_unit": 0.05, "magnetisation_T": 0.007, "site_moments_μB": {"V1": -1.97, "V2": -1.57, "Mn": 2.79, "Ru": 0.52}, "spin_polarisation_at_fermi_level_percent": -5, "list_of_orders": [{"order": "the ground state's order (spins opposed in all of the Mn–V1 pairs at 2.58 Å, all of the Mn–V2 pairs at 2.59 Å and none of the V2–V2 pairs at 3.04 Å)", "energy_meV_per_magnetic_atom": 0}, {"order": "spins opposed in all of the Mn–V1 pairs at 2.58 Å, all of the Mn–V2 pairs at 2.59 Å and all of the V2–V2 pairs at 3.04 Å", "energy_meV_per_magnetic_atom": 49}, {"order": "spins opposed in all of the Mn–V2 pairs at 2.59 Å and all of the V2–V2 pairs at 3.04 Å (1.2 μB on only 2/3 of the V and 2.1 μB on Mn)", "energy_meV_per_magnetic_atom": 163}]}, "ground_state": {"method": "r²SCAN", "program": "dft", "energy_above_hull_meV_per_atom": 17}, "notes_on_the_results": {"notes": ["By their coarse meshes of k-points, the list's energies can be several meV off.", "The polarisation is averaged over about 0.1 eV, and is negative since it favours the minority spin.", "Spins are opposed in all of the Mn–V1 pairs at 2.58 Å and in all of the Mn–V2 pairs at 2.59 Å.", "This is the lowest state found from 31 collinear starts. The list's distances and energies, per V or Mn atom, are from rougher runs with fewer k-points, on the structure relaxed from parallel spins. Some spins of a parallel start turned over by themselves, so there is no relaxed parallel state to compare with. The list leaves out further states, from +163 up."]}}